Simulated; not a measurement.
{"formula": "In6S7", "space_group": "P2_1/m", "property": "the band gap in LAK, TASK, mTASK or HLE17, semilocal stand-ins for a hybrid", "method": {"name": "a meta-GGA made for gaps, starting from the crystal as relaxed in r²SCAN", "program": "VASP 6.6.1", "settings": {"functional": "mTASK"}, "in_general": "Each meta-GGA is self-consistent on the ground state's structure and magnetic order, without spin–orbit coupling. Against measured gaps, our mean signed errors for s–p semiconductors and for insulators over 4.5 eV were: TASK +0.1 and −0.5 eV, mTASK +0.4 and +0.5, LAK −0.2 and −2.4, HLE17 −0.3 and −1.7, and r²SCAN −0.6 and −2.5. All were low for oxides with empty d shells, and TASK averaged −0.7 in oxides and fluorides. VASP gives the levels, and our own scripts find the band edges. Any check in GPAW calls Libxc through a wrapper of our own for LAK and HLE17, and makes some of its PAW files afresh."}, "values": {"band_gap_in_mTASK_in_eV": null, "excess_of_the_least_direct_gap_over_the_band_gap_in_mTASK_in_eV": null}, "structure": {"cell": {"a": 9.168, "b": 3.906, "c": 17.39, "beta": 101.98}, "sites": [["In", "2e", 0.0239, 0.25, 0.1035], ["In", "2e", 0.0711, 0.25, 0.6238], ["In", "2e", 0.327, 0.25, 0.9689], ["In", "2e", 0.4719, 0.25, 0.7768], ["In", "2e", 0.6442, 0.25, 0.4531], ["In", "2e", 0.8172, 0.25, 0.6875], ["S", "2e", 0.1163, 0.25, 0.8485], ["S", "2e", 0.1671, 0.25, 0.4971], ["S", "2e", 0.2381, 0.25, 0.2286], ["S", "2e", 0.537, 0.25, 0.0894], ["S", "2e", 0.5583, 0.25, 0.5898], ["S", "2e", 0.7511, 0.25, 0.324], ["S", "2e", 0.8313, 0.25, 0.9675]], "relaxed_in": "r²SCAN", "starting_structure": "a measured one from the Crystallography Open Database"}, "notes_on_the_results": {"notes": ["Band gap in mTASK, by VASP, on the structure that r²SCAN gave: not settled, since the electrons did not reach self-consistency. VASP's last run ended with a residual of 0.175 in the density, where under 0.02 is needed."]}, "run_times": {"this_calculation": ["VASP, mTASK ground state and band-edge search, with its SCF unconverged (26 atoms, 36 k-points): 3.9 h on 16 vCPUs (AMD EPYC)."]}}